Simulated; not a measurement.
{"formula": "IrMoO6", "space_group": "P2_1/c", "property": "vacancy", "of": {"defect": "O vacancy", "site": ["O", "4e", 0.1799, 0.2101, 0.472], "charge": 0}, "method": {"name": "r²SCAN supercell, relaxed in a fixed cell", "program": "dft", "known_error": "In 25 pure metals the vacancy's energy was 0.3 eV from the measured one on average and up to 1.1 eV off, and O's in twelve oxides 0.8 eV and up to 1.9; no alloy or metallic compound was checked, and of magnetic compounds only two oxides, whose O vacancies were 0.3 and 0.9 eV too high."}, "notes": ["Those differ slightly, which adds to the error of any difference between the runs, and can by itself fail a check.", "It is in an antiferromagnetic supercell of 64 atoms that repeats every 10.4 Å.", "An element's sites are numbered in the order in which the structure lists them.", "The values leave out spin–orbit coupling.", "The remaining notes are on the crystal's structure and ground state.", "Without a U, r²SCAN can turn an insulating oxide or halide with moments into a metal.", "The magnetic orders were compared without spin–orbit coupling, which is strong on Ir, and can change which is lowest.", "r²SCAN can give a metal moments that are too large, or that the real one lacks, and can choose the wrong order."], "caution": "Some of these results are doubtful; see the notes after them.", "values": {"formation_energy_with_its_atom_put_in_its_element_eV": 1.47, "the_same_with_no_atom_moved_eV": 3.0, "element_as": "O₂ molecules", "change_of_net_moment_muB": 2.2}, "structure": {"cell": {"a": 5.203, "b": 5.255, "c": 9.076, "beta": 124.97}, "sites": [["Ir", "2a", 0, 0, 0], ["Mo", "2d", 0.5, 0, 0.5], ["O", "4e", 0.1799, 0.2101, 0.472], ["O", "4e", 0.2625, 0.709, 0.4718], ["O", "4e", 0.3053, 0.0081, 0.2494]], "relaxed_in": "r²SCAN", "starting_structure": "a calculated one from the Alexandria database"}, "ground_state": {"method": "r²SCAN", "program": "dft", "energy_above_hull_meV_per_atom": 123, "magnetic_order": "antiferromagnetic"}, "notes_on_the_results": {"notes": ["Of the sites that DFT relaxed, the cheapest is O1.", "Relaxing moves the nearest atoms: 1 Ir by 0.21 Å outwards; 1 Mo by 0.28 Å outwards.", "The vacancy is set against the supercell relaxed without it, which lies 0.04 eV under the undistorted crystal. A learned potential (PET-OMat) gave DFT its first guesses, and found no other low minimum by pushing the atoms around this vacancy. Also relaxed: O2, 0.02 eV higher (its largest move is O's 0.44 Å); O1 from the undistorted crystal, 0.06 eV higher (its largest move is O's 0.34 Å); O3, 0.14 eV higher (its largest move is O's 0.37 Å).", "The crystal lies above a mixture that has elemental O, so O's chemical potential in it may be above the element's, which would raise the energy by as much.", "The remaining notes are on the crystal's structure and ground state.", "Spin–orbit coupling takes the ground state's density of states at the Fermi level from 0.15 to 0.21 per eV per atom."]}, "run_times": {"this_property": ["The learned potential PET-OMat, relaxations of a supercell with a vacancy (63 atoms, 3 defect positions): 69 s on 16 vCPUs (Intel Xeon).", "r²SCAN relaxation in a fixed cell, 5 runs (24 k-points, spin-polarised): from 2.8 min (64 atoms, 6 steps) to 12 min (63 atoms, 18 steps) on 16 vCPUs, summing to 35 min.", "r²SCAN relaxation in a fixed cell (63 atoms, 24 k-points, spin-polarised, 13 steps): 13 s on one H100 GPU.", "r²SCAN relaxation in a fixed cell, with its SCF unconverged (63 atoms, 24 k-points, spin-polarised): 18 min on 16 vCPUs (AMD EPYC).", "r²SCAN relaxation in a fixed cell (63 atoms, 24 k-points, spin-polarised, 28 steps): 23 min on one H100 GPU.", "r²SCAN single point, 3 runs (spin-polarised): from 5 s (16 atoms, 768 k-points) to 17 s (63 atoms, 192 k-points) on one H100 GPU, summing to 38 s.", "r²SCAN single point, 2 runs (spin-polarised): 34 s (16 atoms, 96 k-points) and 5.9 min (63 atoms, 24 k-points) on 4 vCPUs (Intel Xeon).", "r²SCAN single point, 2 runs (63 atoms, 24 k-points, spin-polarised): 3.0 min each on 16 vCPUs.", "r²SCAN single point, 3 runs (63 atoms, 192 k-points, spin-polarised): 6.1 to 6.8 min each on 32 vCPUs (AMD EPYC), summing to 19 min.", "Together these used 26 vCPU-hours and 24 min of an H100.", "Its runs, timed or not, include those on the perfect crystal, but not any shared ones behind its element's energy."]}}